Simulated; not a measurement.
{"formula": "SrWNiP2", "space_group": "I-4m2", "property": "electric field gradients and quadrupole couplings", "method": {"name": "r²SCAN", "program": "our DFT code", "known_error": "In our tests on 74 crystals, 83 quadrupole couplings of various elements lay typically 10% from the measured ones, and within 25% four times in five, though small ones can be far off."}, "notes": ["The gradients are for atoms at rest. Vzz is the tensor's principal value of largest size. A coupling is the size of eQVzz/h, for the isotope's tabulated quadrupole moment Q (Stone, IAEA, INDC(NDS)-0833, 2021).", "Spin–orbit coupling is left out, which can move the gradients at and beside W. In our tests it moved some heavy elements' by next to nothing, and Bi's in Bi₂Se₃ by over half.", "The gradient at Ni is less sure than the known error says. In our repeats of gradients over 0.3 × 10²¹ V/m² that passed our other checks, our DFT code's and VASP's sizes differed by over a quarter at 17 of 48 sites of Ni and 12 of 44 of Ir, against 4% of all others.", "We haven't compared a gradient at W with measurement, so the known error doesn't cover it."], "caution": "Some of these results are doubtful; see the notes after them.", "structure": {"cell": {"a": 3.901, "c": 12.24}, "sites": [["Sr", "2a", 0, 0, 0], ["W", "2c", 0, 0.5, 0.25], ["Ni", "2d", 0, 0.5, 0.75], ["P", "4e", 0, 0, 0.3553]], "relaxed_in": "r²SCAN", "starting_structure": "a calculated one from the Alexandria database"}, "values": {"sites": {"Sr": {"Vzz_1e21_V_per_m2": -4.1, "asymmetry": 0.0, "isotope": "87Sr", "quadrupole_coupling_size_MHz": 30.2, "highest_NQR_line_MHz": 5.04}, "W": {"Vzz_1e21_V_per_m2": 11.6, "asymmetry": 0.0}, "Ni": {"Vzz_1e21_V_per_m2": 1.64, "asymmetry": 0.0, "Vzz_axis": "along c", "isotope": "61Ni", "quadrupole_coupling_size_MHz": 6.43, "highest_NQR_line_MHz": 3.22}, "P": {"Vzz_1e21_V_per_m2": 4.44, "asymmetry": 0.32}}}, "ground_state": {"method": "r²SCAN", "program": "our DFT code", "energy_above_hull_meV_per_atom": 41, "magnetic_order": "none"}, "notes_on_the_results": {"notes": ["By Löwdin's projections, Ni's d orbitals hold 8.89 electrons, and dxy + dx²−y² − (dxz + dyz)/2 − dz² is −0.12, with z along the axis of Vzz. These counts move charge from anions to cations, so they compare only between sites with like neighbours, and to about 0.03 electron. A positive imbalance makes Vzz more positive, but uneven p orbitals, which aren't counted, often outweigh it.", "At Sr, W and P, a coarser mesh of k-points may change the gradient by up to a quarter, or by 0.04 × 10²¹ V/m² where it is small."]}, "run_times": {"this_property": ["Our DFT code, r²SCAN single point with electric field gradients, 2 runs (5 atoms): 22 s (2,048 k-points) and 31 s (4,608 k-points) on 4 vCPUs (AMD EPYC).", "Our DFT code, r²SCAN single point (5 atoms, 972 k-points): 18 s on 4 vCPUs (AMD EPYC).", "Together these used 4.7 vCPU-minutes."]}}